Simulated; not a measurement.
{"formula": "LiTi2O4", "space_group": "Fd-3m", "property": "sound speeds, the Debye temperature, and rough estimates of the thermal conductivity", "method": {"name": "Christoffel's equation for sound, starting from the crystal as relaxed in rev-vdW-DF2", "program": "VASP 6.6.1", "run_in": "rev-vdW-DF2", "by_quantity": ["Debye temperature, longitudinal speed of sound, transverse speed of sound: rev-vdW-DF2, from the elastic constants"], "in_general": "The elastic constants, from strained cells in the ground state's own method, give the speeds and the Debye temperature. Cahill's model gives the conductivity of a glass, and Slack's formula a rough one for the crystal, with no scattering calculated and the anharmonicity guessed from Poisson's ratio. In our test on 51 measured crystals, with r²SCAN's elastic constants, Slack's was typically off by a factor of 2.6, either way. The ground state's own program gives the stresses. Our own scripts fit the elastic constants to them, and apply the published formulas."}, "structure": {"origin_choice": 2, "cell": {"a": 8.392}, "sites": [["Li", "8a", 0.125, 0.125, 0.125], ["Ti", "16d", 0.5, 0.5, 0.5], ["O", "32e", 0.2621, 0.2621, 0.2621]], "relaxed_in": "rev-vdW-DF2", "starting_structure": "a measured one from the Crystallography Open Database"}, "values": {"longitudinal_sound_speed_of_a_polycrystal_in_km/s": 7.81, "shear_sound_speed_of_a_polycrystal_in_km/s": 4.29, "Debye_mean_of_the_sound_speeds_in_km/s": 4.76, "highest_sound_speed_in_any_direction_in_km/s": 8.18, "lowest_sound_speed_in_any_direction_in_km/s": 3.65, "acoustic_impedance_of_a_polycrystal_in_MRayl": 29.2, "Debye_temperature_from_the_elastic_constants_in_K": 646, "least_lattice_thermal_conductivity_at_300_K_by_Cahill's_model_in_W/(m_K)": 1.43, "lattice_thermal_conductivity_at_300_K_by_Slack's_formula_in_W/(m_K)": null}, "notes_on_the_results": {"notes": ["Sound, from the elastic constants by VASP's rev-vdW-DF2: in a polycrystal 7.81 km/s lengthwise and 4.29 in shear, from a bulk modulus of 136 GPa, a shear modulus of 69.1 GPa and a density of 3.75 g/cm³. Its acoustic impedance is 29.2 MRayl.", "The three waves' speeds in km/s are 7.35, 4.79 and 4.79 along a. Over all directions they range from 3.65 to 8.18.", "Debye temperature: 646 K, from a mean speed of 4.76 km/s, which is over the single crystal's directions and weights the slowest waves most.", "Cahill's model gives 1.43 W/(m K) at 300 K for the conductivity that its lattice would have as a glass, which is roughly the least that it could have.", "In rev-vdW-DF2 it is a metal, whose electrons carry and scatter heat, so Slack's estimate is left out."]}, "run_times": {"this_calculation": ["The learned potential PET-OMat, finite-difference Hessian to precondition DFT's relaxation, 2 runs (14 atoms): 10 s each on 4 vCPUs (AMD EPYC).", "VASP, rev-vdW-DF2 relaxation in a fixed cell for the elastic constants, 2 runs (14 atoms, 10×10×10 k-mesh, 3 steps): 12 to 14 min each on 16 vCPUs.", "Together these used 7.0 vCPU-hours."]}}